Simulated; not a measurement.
{"formula": "La3Sb2P", "space_group": "Fddd", "property": "Mössbauer parameters", "of": {"nucleus": "121Sb"}, "method": {"name": "r²SCAN+rVV10", "program": "dft", "known_error": "In our tests its isomer shifts missed 16 measured ones by 0.5 mm/s on average, and its quadrupole couplings missed 83 measured ones of various elements, three of them Sb's, by 10% in the median."}, "notes": ["The parameters are for atoms at rest. Velocities are for the γ ray of 37.13 keV. The coupling is eQVzz, for the ground level's tabulated quadrupole moment Q of −543 mb (Stone, IAEA, INDC(NDS)-0833, 2021). A site's number counts its element's sites in the structure's order.", "The isomer shift is against InSb, from the density at the nucleus by a straight line that is fitted to the measured shifts of 16 sites. In our tests that line put InSb itself at +0.47 mm/s, and not at zero. How well it ranks similar crystals hasn't been tested.", "Spin–orbit coupling is left out, which can move the gradients at and beside Sb. In our tests it moved some heavy elements' by next to nothing, and Bi's in Bi₂Se₃ by over half."], "structure": {"origin_choice": 2, "cell": {"a": 9.021, "b": 12.749, "c": 26.958}, "sites": [["La", "16e", 0.3581, 0.125, 0.125], ["La", "32h", 0.1177, 0.3679, 0.2116], ["Sb", "16g", 0.125, 0.125, 0.3765], ["Sb", "16g", 0.125, 0.125, 0.5437], ["P", "16g", 0.125, 0.125, 0.0415]], "relaxed_in": "r²SCAN+rVV10", "starting_structure": "a calculated one from the Alexandria database"}, "values": {"sites": {"Sb1": {"isomer_shift_mm_per_s": 0.98, "quadrupole_coupling_mm_per_s": 0.69, "Vzz_1e21_V_per_m2": -1.56, "asymmetry": 0.02, "Vzz_axis": "along b (towards a neighbouring La)"}, "Sb2": {"isomer_shift_mm_per_s": 0.99, "quadrupole_coupling_mm_per_s": -0.58, "Vzz_1e21_V_per_m2": 1.32, "asymmetry": 0.35, "Vzz_axis": "towards a neighbouring La"}}, "mean_isomer_shift_mm_per_s": 0.99}, "ground_state": {"method": "r²SCAN+rVV10", "program": "dft", "energy_above_hull_meV_per_atom": 32, "magnetic_order": "none"}, "notes_on_the_results": {"notes": ["By Löwdin's projections, Sb1's valence shell holds 1.54 s and 3.89 p electrons, of which the p orbital along the axis of Vzz holds 1.30 electrons, and the two across it 1.30 each on average; Sb2's valence shell holds 1.55 s and 3.89 p electrons, of which the p orbital along the axis of Vzz holds 1.30 electrons, and the two across it 1.30 each on average. These counts move charge from anions to cations, so they compare only between sites with like neighbours, and to about 0.03 electron. In our tests an imbalance of under 0.2 electron followed the gradient poorly. In a few test crystals an s electron was worth about −19 mm/s of shift, and a p electron +1."]}, "run_times": {"this_property": ["r²SCAN+rVV10 single point with electric field gradients, 2 runs (24 atoms): 42 s (135 k-points) and 65 s (256 k-points) on 16 vCPUs (Intel Xeon).", "r²SCAN+rVV10 single point (24 atoms, 135 k-points): 70 s on 16 vCPUs (Intel Xeon).", "Together these used 47 vCPU-minutes."]}}